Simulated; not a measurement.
{"formula": "Ag2Au3Zn8", "space_group": "C2/m", "property": "relaxed structure and formation energy", "method": {"name": "r²SCAN", "program": "dft", "known_error": "On alloys and other crystals with few anions or none in our tests, it missed measured formation enthalpies by 0.05 eV per atom and volumes by 1.5% on average. Its competing phases and elements may have used any of our builds. Put on one zero, their energies agreed within 0.13 meV per atom in nine of ten, but about one magnetic run in fifty ended in another state."}, "notes": ["A learned potential took the relaxation's first steps, and DFT finished it. No distortion of lower symmetry was looked for, except any that an order of spins or orbitals brings, so the crystal may be unstable against one.", "The values with spin–orbit coupling rest on a further run, with no atom moved. All the others leave it out.", "The hull is built from a list of measured and predicted phases of these elements, in the same method. Most of those were relaxed by a learned potential and then loosely by DFT, which in a few left the potential's cell as it was.", "In our tests the cohesive energies of 22 transition metals missed by 0.4 eV per atom on average, and a compound carries its elements' errors in proportion.", "The states at the Fermi level are averaged over about 0.1 eV.", "A label such as Au1 counts that element's sites, in the structure's order.", "The formation energy is relative to fcc Ag, fcc Au and hcp Zn.", "Our list of phases has no other structure of this formula, so none was compared."], "values": {"formation_energy_eV_per_atom": -0.08, "energy_above_hull_meV_per_atom": 80, "cohesive_energy_eV_per_atom": 2.22, "band_gap_eV": 0.0, "states_at_fermi_level_per_eV_per_atom": 0.23, "unenhanced_sommerfeld_coefficient_mJ_per_K2_per_mol_of_atoms": 0.54, "density_g_per_cm3": 10.6, "volume_Å3_per_atom": 16.02, "magnetic_order": "none", "formation_energy_with_spin_orbit_eV_per_atom": -0.085, "band_gap_with_spin_orbit_eV": 0.0, "states_at_fermi_level_with_spin_orbit_per_eV_per_atom": 0.23, "dimensions_of_bonding": 3, "is_polar": false, "nearest_neighbours_Å": {"Zn–Zn": 2.61, "Ag–Zn": 2.63, "Au–Zn": 2.64}, "neighbours": {"Ag": "9 Zn at 2.63 to 2.83 Å and 3 Au (1 at 2.91 and 2 at 3.19 Å) [distorted anticuboctahedron]", "Au1": "8 Zn (2 at 2.64, 4 at 2.67 and 2 at 2.85 Å) and 2 Ag at 2.91 Å", "Au2": "8 Zn at 2.64 to 2.79 Å and 2 Ag at 3.19 Å", "Zn1": "4 Au (1 at 2.64, 2 at 2.75 and 1 at 2.85 Å), 2 Ag at 2.65 and 2.83 Å and 6 Zn at 2.72 to 3.19 Å", "Zn2": "5 Zn at 2.61 to 2.87 Å, 3 Ag (1 at 2.63, 1 at 2.68 and 1 at 2.77 Å) and 2 Au at 2.64 Å", "Zn3": "5 Zn at 2.61 to 3.19 Å, 3 Au (1 at 2.67, 1 at 2.69 and 1 at 2.79 Å) and 2 Ag at 2.70 and 2.71 Å"}, "shortest_distances_of_other_pairs_Å": {"Au–Au": 3.29}, "lowest_mixture_of_other_formulas": [{"formula": "AuZn3", "space_group": "Pm-3n", "share_of_atoms": 0.513, "formation_energy_eV_per_atom": -0.18, "structure_is_from": "the Materials Project"}, {"formula": "AgAuZn2", "space_group": "Fm-3m", "share_of_atoms": 0.41, "formation_energy_eV_per_atom": -0.158, "structure_is_from": "the Materials Project"}, {"formula": "Ag2Zn", "space_group": "P-62m", "share_of_atoms": 0.077, "formation_energy_eV_per_atom": -0.038, "structure_is_from": "Alexandria"}], "energy_above_that_mixture_meV_per_atom": 80}, "structure": {"cell": {"a": 10.288, "b": 9.076, "c": 4.66, "beta": 106.77}, "sites": [["Ag", "4i", 0.2947, 0, 0.1375], ["Au", "2a", 0, 0, 0], ["Au", "4h", 0, 0.2562, 0.5], ["Zn", "4i", 0.1478, 0, 0.5672], ["Zn", "4i", 0.4241, 0, 0.7144], ["Zn", "8j", 0.1461, 0.2472, 0.1068]], "relaxed_in": "r²SCAN", "before_relaxation": {"source": "a calculated one from the Alexandria database", "space_group": "C2/m", "cell": {"a": 10.439, "b": 9.197, "c": 4.719, "beta": 107.46}, "sites": [["Ag", "4i", 0.2963, 0, 0.1388], ["Au", "2a", 0, 0, 0], ["Au", "4h", 0, 0.2557, 0.5], ["Zn", "4i", 0.1478, 0, 0.5693], ["Zn", "4i", 0.4246, 0, 0.7166], ["Zn", "8j", 0.1507, 0.2467, 0.1205]]}}, "notes_on_the_results": {"notes": ["No lower state came from starting with parallel spins."]}, "run_times": {"relaxation_and_ground_state": ["The learned potential PET-MAD, first guess at the structure, which DFT may not use (13 atoms): 13 s on 4 vCPUs (Intel Xeon).", "r²SCAN single point, 2 runs (13 atoms): 22 s (150 k-points, light settings) and 27 s (45 k-points, spin-polarised) on 4 vCPUs (Intel Xeon).", "r²SCAN single point, 3 runs (13 atoms): from 6 s to 15 s (both of those: 150 k-points, spin-polarised, light settings) on 16 vCPUs, summing to 31 s.", "r²SCAN relaxation, 2 runs (13 atoms): 12 s (200 k-points, 6 steps) and 33 s (432 k-points, 5 steps) on 16 vCPUs.", "r²SCAN single point with band energies (13 atoms, 288 k-points, bands at 298 k-points): 14 s on 16 vCPUs (AMD EPYC).", "r²SCAN single point with density of states (13 atoms, 105 k-points, 840-point k-mesh for the density of states): 18 s on 16 vCPUs (Intel Xeon).", "r²SCAN+SOC single point with density of states (13 atoms, 105 k-points, 840-point k-mesh for the density of states): 98 s on 16 vCPUs (Intel Xeon).", "Together these used 59 vCPU-minutes."]}}